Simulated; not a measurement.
{"formula": "KPtSn3", "space_group": "I4mm", "property": "Bader charges", "method": {"name": "r²SCAN, with Bader's analysis of the density", "program": "our DFT code", "known_error": "In our tests on over 100 crystals, our DFT code's and VASP's mean charges of an element differed by 0.01 e in the median, and by about 0.3 e at most, in perchlorates, where our DFT code's match a calculation with all the electrons."}, "notes": ["Sites are numbered by element in the order of the structure's list, and are given only where an element's atoms differ by 0.05 e or more.", "A Bader charge is not an oxidation state: in a salt it's usually smaller, and in an alloy it also counts how the atoms share the space.", "Our own script averages the atoms' charges, and gives any maximum of the density on a bond between two like atoms of a non-metal or metalloid to those atoms.", "Electrons between the atoms, as in an electride, count as an atom's unless the density has a maximum there.", "The values leave out spin–orbit coupling."], "values": {"mean_charges_e": {"K": 0.76, "Pt": -1.22, "Sn": 0.15}, "charges_of_unlike_sites_e": {"Sn1": -0.04, "Sn2": 0.25}, "mean_basin_volumes_Å3": {"K": 20.1, "Pt": 29.5, "Sn": 28.2}}, "structure": {"cell": {"a": 4.882, "c": 11.265}, "sites": [["K", "2a", 0, 0, 0], ["Pt", "2a", 0, 0, 0.3548], ["Sn", "2a", 0, 0, 0.5877], ["Sn", "4b", 0, 0.5, 0.2542]], "relaxed_in": "r²SCAN", "starting_structure": "a calculated one from the Alexandria database"}, "ground_state": {"method": "r²SCAN", "program": "our DFT code", "energy_above_hull_meV_per_atom": 17, "magnetic_order": "none"}, "run_times": {"this_property": ["Our DFT code, r²SCAN single point with Bader charges (5 atoms, 600 k-points): 31 s on 4 vCPUs (Intel Xeon)."]}}